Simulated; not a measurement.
{"formula": "RbMnF3", "space_group": "Pm-3m", "property": "relaxed structure and ground state", "method": {"name": "HSEsol", "program": "dft", "in_general": "The crystal is relaxed with density functional theory in a plane-wave PAW code, using HSEsol, a hybrid of PBEsol with a quarter of exact exchange at short range, with spin. DFT starts from a learned potential's guess (PET-MAD or PET-OMat) where that lies near the starting structure, and from the starting structure too where the guess goes far. A few collinear magnetic orders are tried wherever a moment survives, and the relaxation keeps the starting symmetry unless such an order lowers it. All this is at 0 K, for perfectly ordered crystals, without zero-point energy, spin–orbit coupling, a Hubbard U or long-range dispersion forces. Here r²SCAN relaxes each crystal first and searches its magnetic orders. HSEsol then relaxes it again on a coarser k-mesh, and its energy is corrected to the usual mesh by the change that r²SCAN shows between the two. In HSE06, where we tested it, that leaves an error of about 2 meV per atom in an insulator, and up to 20 in a metal. Where both functionals give a crystal no moments and a gap of over 0.15 eV, and r²SCAN shows that the coarser mesh displaces its structure, that is corrected in the same way.", "caveats": ["HSEsol keeps HSE06's screening length, which HSE06's authors chose partly by its agreement with 13 solids' measured band gaps, and this crystal may have been among them."]}, "structure": {"cell": {"a": 4.198}, "sites": [["Rb", "1a", 0, 0, 0], ["Mn", "1b", 0.5, 0.5, 0.5], ["F", "3c", 0, 0.5, 0.5]], "relaxed_in": "HSEsol", "starting_structure": "a calculated one from the Materials Project", "before_relaxation": {"space_group": "Pm-3m", "cell": {"a": 4.232}, "sites": [["Rb", "1a", 0, 0, 0], ["Mn", "1b", 0.5, 0.5, 0.5], ["F", "3c", 0, 0.5, 0.5]]}}, "values": {"volume_Å3_per_atom": 14.79, "density_g_per_cm3": 4.43, "formation_energy_eV_per_atom": -2.96, "band_gap_eV": 5.31, "least_direct_gap_eV": 5.4, "magnetic_order": "antiferromagnetic", "net_spin_moment_μB_per_formula_unit": 0.0, "largest_atomic_spin_moment_μB": 4.23}, "notes_on_the_results": {"notes": ["Relaxed RbMnF₃: space group Pm-3m, 5 atoms in the primitive cell, 14.79 Å³ per atom, 4.43 g/cm³", "Neighbours: Rb has 12 F at 2.97 Å [RbF₁₂ cuboctahedron]. Mn has 6 F at 2.10 Å [MnF₆ octahedron]. F has 2 Mn at 2.10 Å (180° apart) and 4 Rb at 2.97 Å. The shortest Rb–Mn distance is 3.64 Å.", "Formation energy: −2.960 eV per atom, from bcc Rb (space group Im-3m), antiferromagnetic δ-Mn (space group Im-3m, not its usual form) and F₂ molecules.", "Magnetism: antiferromagnetic, with no net moment. Spins are opposed in all of the Mn–Mn pairs at 4.20 Å and in none at 5.94 Å. The spins form alternating (111) layers, 2.4 Å apart. The pairs that F bridges at over 140° are Mn–F–Mn at 4.20 Å (180°), all opposed. The moments within atomic spheres, whose radii are about 0.4 of each atom's shortest bond and so grow with it, are Mn ±4.23 μB. r²SCAN searched the magnetic orders from four collinear starts, and its best with opposed spins was then relaxed in HSEsol, as were parallel spins. In HSEsol it lies 35 meV per Mn below them. In r²SCAN itself, the best order with opposed spins lies 46 meV per Mn below parallel spins.", "r²SCAN had relaxed the crystal to 15.18 Å³ per atom.", "Band gap (HSEsol): 5.31 eV, indirect. The least direct gap is 5.40 eV. That is in the zone of the magnetic cell, which is twice as large as the crystal's primitive cell and folds its bands. On this structure r²SCAN's gap is 3.72 eV, and its least direct gap is 3.83 eV."]}, "run_times": {"this_calculation": ["r²SCAN single point, 13 runs (spin-polarised): from 3 s (5 atoms, 108 k-points) to 20 s (10 atoms, 7×7×7 k-mesh) on 4 vCPUs, summing to 90 s.", "r²SCAN relaxation (5 atoms, 108 k-points, spin-polarised, 6 steps): 11 s on 4 vCPUs (AMD EPYC).", "HSEsol single point, 5 runs (spin-polarised): from 7 s to 32 s (both of those: 5 atoms, 54 k-points) on 16 vCPUs (AMD EPYC), summing to 87 s.", "PBEsol+U single point, 2 runs (spin-polarised): 2 s (5 atoms, 32 k-points) and 3 s (10 atoms, 16 k-points) on 4 vCPUs (AMD EPYC).", "HSEsol relaxation, 2 runs (spin-polarised, 4 steps): 20 s (5 atoms, 54 k-points) and 39 s (10 atoms, 3×3×3 k-mesh) on 16 vCPUs (AMD EPYC).", "r²SCAN single point with band energies, 2 runs (10 atoms, 7×7×7 k-mesh, spin-polarised): 11 s (bands at 12 k-points) and 13 s (bands at 33 k-points) on 4 vCPUs (AMD EPYC).", "Together these used 48 vCPU-minutes."]}}